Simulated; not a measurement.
{"formula": "Ba12CaAg6", "space_group": "Im-3", "property": "orbital make-up of the electronic states", "method": {"name": "r²SCAN, with Löwdin's projections of the states", "program": "our DFT code", "known_error": "In our tests on 61 crystals, our DFT code and VASP agreed within 0.05 eV on a centre and 1 point on a share nine times in ten, but another choice of orbitals often changes a share by 10 to 60% of itself, and typically moves a centre by 0.1 eV, or by 0.3 for an early metal's d and 0.7 for a metal's p."}, "notes": ["Our DFT code projects the states on free atoms' orbitals, made orthogonal by Löwdin's method, and our own script averages over energy, so counts and shares are approximate.", "The remaining notes are on the crystal's structure and ground state.", "r²SCAN can give a metal moments that are too large, or that the real one lacks, and can choose the wrong order."], "caution": "Some of these results are doubtful; see the notes after them.", "values": {"filled_shells": null, "shares_at_the_fermi_level_percent": null}, "structure": {"cell": {"a": 12.143}, "sites": [["Ba", "24g", 0, 0.1821, 0.3119], ["Ca", "2a", 0, 0, 0], ["Ag", "12e", 0.1167, 0, 0.5]], "relaxed_in": "r²SCAN", "starting_structure": "a calculated one from the Alexandria database"}, "ground_state": {"method": "r²SCAN", "program": "our DFT code", "energy_above_hull_meV_per_atom": 15, "magnetic_order": "ferromagnetic", "kind_of_order_is_decided_in_this_method": false}, "notes_on_the_results": {"notes": ["A run for this analysis departs from the ground state's: a moment differs by 0.23 μB. So one of the two isn't converged, or they are in different states. For that reason its figures, which follow, don't count as the crystal's values. Filled states per atom, of the shells that this analysis covers, with their centre, and in brackets their mean energies around the 10% and the 90% mark: Ba 5p, 6.0 electrons at −14.63 eV (−14.79 to −14.50); Ag 4d, 9.9 electrons at −5.02 eV (−5.50 to −4.63). Energies are from the Fermi level, and states are counted down to −12 eV, or −17 for Ba 5p. A shell may have gaps between its marks, and a little weight in a distant band can pull either one far out.", "A run for this analysis departs from the ground state's: a moment differs by 0.23 μB. So one of the two isn't converged, or they are in different states. For that reason its figures, which follow, don't count as the crystal's values. States at the Fermi level, per eV and per atom of each element: Ba 5d 1.150, Ca 3d 0.502 and Ag 4d 0.024. So the states there are 72% Ba 5d, 3% Ca 3d, 1% Ag 4d and 24% in other orbitals. The d shell of Ba is wide enough to take in part of its neighbours' states, so its share can be too high. All the states, of both spins, per eV and atom: 1.002 at the Fermi level. Below it they average 0.870 over 0.3 eV and 0.632 over 1.5 eV, and above it 1.113 and 1.408. Within 1.5 eV of the Fermi level, and averaged over about 0.1 eV, that density is highest (2.10) at +0.90 eV, and stays above half of that from +0.18 to +1.23 eV. It is lowest (0.059) at the lower end of that range.", "The remaining notes are on the crystal's structure and ground state.", "The magnetic order is undecided, since a rougher run with opposed spins, which are slight within the atomic spheres, ended near or below parallel spins and wasn't followed up."]}, "run_times": {"this_property": ["Our DFT code, r²SCAN single point with density of states, 8 runs (19 atoms, 8×8×8 k-mesh for the density of states, spin-polarised): from 3.1 min (4×4×4 k-mesh) to 13 min (7×7×7 k-mesh) on 16 vCPUs, summing to 50 min.", "Of these, the runs added for the analysis of the shells (methods run: r²SCAN) used 7.6 vCPU-hours.", "Of these, the runs added for the analysis of the Fermi level (methods run: r²SCAN) used 5.6 vCPU-hours.", "A calculation may also rest on runs that weren't added for it."]}}